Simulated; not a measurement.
{"formula": "LiNiOF2", "space_group": "P2_1/c", "property": "magnetic ground state among collinear orders", "method": {"name": "r²SCAN+U (U = 2.4 eV on Ni)", "program": "dft", "known_error": "On oxides and halides with a U in our tests, it told rightly whether a magnet has a net moment or is an antiferromagnet in 158 of 184, missed measured ordered moments by 0.3 μB on average, and gave an order to 10 of 11 that really have none. Its competing phases and elements may have used any of our builds. Put on one zero, their energies agreed within 0.13 meV per atom in nine of ten, but about one magnetic run in fifty ended in another state."}, "notes": ["The moments are spins alone, and a site's is that within a sphere whose radius is about 0.4 of its atom's shortest bond.", "A label such as Ni1 counts that element's sites, in the structure's order.", "In our tests on five chlorides and bromides, the gap in r²SCAN with a U was up to 1.5 eV too narrow. We have tested no fluoride, whose gap may be several eV too narrow."], "caution": "Some of these results are doubtful; see the notes after them.", "structure": {"cell": {"a": 4.924, "b": 4.886, "c": 9.222, "beta": 120.21}, "sites": [["Li", "4e", 0.2244, 0.0357, 0.7582], ["Ni", "2a", 0, 0, 0], ["Ni", "2d", 0.5, 0, 0.5], ["O", "4e", 0.4381, 0.1022, 0.0375], ["F", "4e", 0.1429, 0.0835, 0.2462], ["F", "4e", 0.2292, 0.6414, 0.0856]], "relaxed_in": "r²SCAN+U (U = 2.4 eV on Ni)", "starting_structure": "a calculated one from the Alexandria database"}, "values": {"magnetic_order": "antiferromagnetic", "kind_of_order_is_decided_in_this_method": true, "net_moment_μB_per_formula_unit": 0.0, "site_moments_μB": {"Ni1": [1.72, -1.72], "Ni2": [1.71, -1.71], "O": [0.07, -0.07, 0.0], "F2": [0.06, -0.06, 0.0]}, "list_of_orders": [{"order": "the ground state's order (spins opposed in half of the Ni1–Ni2 pairs at 3.47 Å, all at 3.99 Å, all of the Ni1–Ni1 pairs at 4.89 Å and all at 4.92 Å)", "energy_meV_per_magnetic_atom": -23}, {"order": "spins opposed in all of the Ni1–Ni2 pairs at 3.47 Å, all at 3.99 Å, none of the Ni1–Ni1 pairs at 4.89 Å and none at 4.92 Å", "energy_meV_per_magnetic_atom": -20}, {"order": "spins opposed in half of the Ni1–Ni2 pairs at 3.47 Å, all at 3.99 Å, all of the Ni1–Ni1 pairs at 4.89 Å and none at 4.92 Å", "energy_meV_per_magnetic_atom": -19.5}, {"order": "parallel spins", "energy_meV_per_magnetic_atom": 0}]}, "ground_state": {"method": "r²SCAN+U", "program": "dft", "energy_above_hull_meV_per_atom": 121}, "notes_on_the_results": {"notes": ["By their coarse meshes of k-points, the list's energies can be several meV off.", "Spins are opposed in half of the Ni1–Ni2 pairs at 3.47 Å and in all at 3.99 Å. The spins form alternating (111) layers, 2.6 Å apart. The pairs that F bridges at over 140° are Ni–F–Ni at 3.99 Å (144°), all opposed.", "This is the lowest state found from 21 collinear starts. The list's distances and energies, per Ni, are from rougher runs with fewer k-points, on the structure relaxed from parallel spins. With the full k-points, and relaxed only where that promised a gain, this state lies 23 meV per Ni below parallel spins. Relaxing this order promised next to no gain, so its structure is the one to which the parallel start relaxed. The list leaves out further states, from −19.1 up."]}}